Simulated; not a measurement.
{"formula": "Hf3CP", "space_group": "Cmcm", "property": "orbital make-up of the electronic states", "method": {"name": "r²SCAN, with Löwdin's projections of the states", "program": "our DFT code", "known_error": "In our tests on 61 crystals, our DFT code and VASP agreed within 0.05 eV on a centre and 1 point on a share nine times in ten, but another choice of orbitals often changes a share by 10 to 60% of itself, and typically moves a centre by 0.1 eV, or by 0.3 for an early metal's d and 0.7 for a metal's p."}, "notes": ["Our DFT code projects the states on free atoms' orbitals, made orthogonal by Löwdin's method, and our own script averages over energy, so counts and shares are approximate.", "A shell's centre is the mean energy of the middle 80% of its filled states, over all its element's atoms, and its marks are the means around their 10% and 90% points. Its count includes its share of the bonds, so a formally empty shell has one too.", "Energies are from the Fermi level, and states are counted down to −17 eV. A shell may have gaps between its marks, so its centre is a mean and needn't be a level. Weight in a distant band can pull a mark far out, and the centre too.", "Densities of states are of both spins, and are converged to about 5%, except beside narrow peaks and in dips. Those at the Fermi level are averaged over about 0.1 eV, so beside a steep edge they take in its tail.", "The rest of the states lies in shells that aren't named, such as most elements' outer s, or in no orbital, as between the atoms. Most metals' empty p shells aren't projected on, so their neighbours' counts and shares take in part of that weight.", "These states are calculated without spin–orbit coupling, which would split Hf 5d."], "structure": {"cell": {"a": 3.411, "b": 10.898, "c": 8.543}, "sites": [["Hf", "4c", 0, 0.064, 0.25], ["Hf", "8f", 0, 0.367, 0.059], ["C", "4a", 0, 0, 0], ["P", "4c", 0, 0.7456, 0.25]], "relaxed_in": "r²SCAN", "starting_structure": "a calculated one, made by putting other elements into a structure from the Materials Project or the Crystallography Open Database and relaxing it with the learned potential PET-OMat"}, "values": {"filled_shells": {"Hf 5d": {"electrons_per_atom": 3.0, "centre_eV": -2.73, "lower_mark_eV": null, "upper_mark_eV": -0.5}, "C 2p": {"electrons_per_atom": 3.3, "centre_eV": -3.5, "lower_mark_eV": -5.4, "upper_mark_eV": -2.2}, "P 3p": {"electrons_per_atom": 3.7, "centre_eV": -4.27, "lower_mark_eV": -6.0, "upper_mark_eV": -2.4}}, "states_at_the_fermi_level_per_eV_per_atom": 0.34, "mean_states_per_eV_per_atom_in_ranges_from_the_fermi_level": {"−1.5 to 0 eV": 0.56, "−0.3 to 0 eV": 0.37, "0 to 0.3 eV": 0.3, "0 to 1.5 eV": 0.34}, "shares_at_the_fermi_level_percent": {"Hf 5d": 85, "C 2p": 5, "P 3p": 4, "the rest": 7}, "states_at_the_fermi_level_per_eV_per_atom_of_its_element": {"Hf 5d": 0.48, "C 2p": 0.077, "P 3p": 0.06}}, "ground_state": {"method": "r²SCAN", "program": "our DFT code", "energy_above_hull_meV_per_atom": 0, "magnetic_order": "none"}, "notes_on_the_results": {"notes": ["Part of Hf 5d lies far down, among the s bands, which pull its lower mark down to −8.3 eV, so that isn't given as a value.", "Within 1.5 eV of the Fermi level the density of states, per eV and atom and averaged over about 0.1 eV, is highest (0.92) at the lower end of that range. Within 1.5 eV of the Fermi level it is lowest (0.23) at +0.35 eV."]}, "run_times": {"this_property": ["Our DFT code, r²SCAN single point with density of states (10 atoms, 484 k-points, 3,200-point k-mesh for the density of states): 42 s on 16 vCPUs (AMD EPYC)."]}}